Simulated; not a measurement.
{"formula": "In2SiTe", "space_group": "I-42d", "property": "effective masses", "method": {"name": "r²SCAN+rVV10 without spin–orbit coupling or phonons, as the bare bands' conductivity masses, averaged over each edge's carriers at 300 K", "program": "The DFT code and BoltzTraP2 26.3.1", "known_error": "In our tests against HSE06 with spin–orbit coupling, r²SCAN's mean masses were 8% off for the electrons of 12 semiconductors and 13% off for the holes of nine, which were mostly too light."}, "notes": ["A carrier's mass is the harmonic mean over directions.", "The distance to the next band is the least at one k-point, among the states within 0.1 eV of the edge.", "Spin–orbit coupling on its heavy atoms can change the masses markedly.", "Spin–orbit coupling splits a degenerate valence top, and can make the holes' density-of-states mass lighter.", "The remaining notes are on the crystal's structure and ground state.", "Without spin–orbit coupling, a narrow gap in r²SCAN+rVV10 of a compound of Sb, Te, Hg or Tl can be too wide as well as too narrow.", "With spin–orbit coupling a gap in r²SCAN+rVV10 is usually too narrow, so it needn't be nearer the real one than the gap without."], "structure": {"cell": {"a": 6.312, "c": 12.643}, "sites": [["In", "8d", 0.2011, 0.25, 0.125], ["Si", "4a", 0, 0, 0], ["Te", "4b", 0, 0, 0.5]], "relaxed_in": "r²SCAN+rVV10", "starting_structure": "a calculated one from the Alexandria database"}, "values": {"electron_mass_mₑ": 0.071, "electron_masses_by_direction_mₑ": {"in the ab plane": 0.068, "along c": 0.078}, "electron_density_of_states_mass_mₑ": 0.066, "effective_density_of_conduction_states_at_300_K_per_cm3": 4.2e+17, "conduction_bottom_at": "Γ", "distance_to_the_next_conduction_band_eV": 0.47, "hole_mass_mₑ": 0.37, "hole_masses_by_direction_mₑ": {"in the ab plane": 0.35, "along c": 0.45}, "hole_density_of_states_mass_mₑ": 1.0, "effective_density_of_valence_states_at_300_K_per_cm3": 2.5e+19, "valence_top_at": "Γ", "distance_to_the_next_valence_band_eV": 0.0}, "ground_state": {"method": "r²SCAN+rVV10", "program": "dft", "energy_above_hull_meV_per_atom": 81, "magnetic_order": "none"}, "notes_on_the_results": {"notes": ["Two bands meet at the valence top."]}, "run_times": {"this_property": ["r²SCAN+rVV10 single point with band energies (8 atoms, 5×5×5 k-mesh, bands at 27 k-points): 9 s on 4 vCPUs (AMD EPYC).", "r²SCAN+rVV10 single point with band energies, 5 runs (8 atoms, 5×5×5 k-mesh): from 8 s (bands at 128 k-points) to 13 s (bands at 320 k-points) on 16 vCPUs (AMD EPYC), summing to 59 s.", "BoltzTraP2, band interpolation and Boltzmann transport (8 atoms, 5 bands, 620 irreducible k-points): 15 s on 4 vCPUs (AMD EPYC).", "Together these used 17 vCPU-minutes."]}}